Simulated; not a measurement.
{"material": "amorphous SiO₂/largely crystalline HfO₂ with an oxide layer of 75% Ge and 25% Pr", "family": "dipole layers between amorphous silica and largely crystalline hafnia", "design": {"dopant": "Ge", "codopant": "Pr", "share": 25}, "added_cations_1e14_per_cm2": {"Ge": 5.44, "Pr": 1.81}, "method": "Learned potentials made this structure. NEP89 quenched the two films, and PET-MAD relaxed them, and then, with every mass set to 25 u, melted the middle of the stack at 5000 K, held it at 3200 K for 4.5 ps, cooled it to 1400 K in 9 ps and then to 100 K, and relaxed it. r²SCAN in our DFT code at 500 eV (PAW, Γ point, dipole correction) then relaxed it for up to 12 steps, towards 0.12 eV/Å. Atoms tagged 0 stayed where the potentials put them, and those tagged 2 moved as one body. The undoped stacks' and crystalline oxides' values were calculated beforehand in our DFT code, with the same PAW files. A threshold shift is the vacuum step of a blank, which is the same stack with a layer of HfO₂, less this stack's. The learned potential is poor for open 4f shells, so it melted La in place of Pr, and only the DFT relaxation tells the two apart. There Pr is trivalent, with its 4f electrons held in the core, so their levels are left out of the gap.", "check_against_measurements": "This method missed its check: for six elements, differences between mean shifts were 0.32 V off, where 0.25 was allowed and predicting no change gives 0.44. That supports a large change's direction, and not its size. The other quantities are unchecked. No measured shift was compared for Ge. No measured shift was compared for Pr.", "limits": "There is no silicon channel, gate metal or fixed charge, and the layer was put at the interface by hand. The potentials have no explicit long-range electrostatics. PET-MAD's energies favour large dipoles more than r²SCAN's do, so it probably exaggerates differences between layers. The slab's free faces can set its gap. The melt's height is fixed by an assumed volume for each oxide, which the added thickness mostly repeats.", "note": "This is one small glass. Its step scatters from glass to glass by 0.6 to 1.2 V, depending on the layer, so only the mean of many is a prediction. A state's shares are as our DFT code divides it among the atoms, and another division would give other shares.", "caution": "Some of these results are doubtful; see the notes after them.", "zero_of_the_shifts": "The blank only adds HfO₂ to HfO₂, which should shift nothing, yet its vacuum step lies 0.26 ± 0.05 V from that of the stack with no layer, for an unknown cause. So the zero of these shifts is unsure by about that much, and those from the blank were mostly more negative than the measured ones. This layer's mean shift is negative from the blank and positive from the stack with no layer, so the calculation doesn't show which way it moves a threshold.", "threshold_shift_of_all_cells_V": {"mean": -0.194, "standard_error": 0.071, "cells": 126, "mean_from_the_stack_with_no_layer": 0.079}, "r2SCAN": {"vacuum_step_hafnia_less_silica_eV": -3.606, "slab_gap_eV": 0.563, "highest_filled_state_shares": {"Si": 0.06, "O": 0.94, "Hf": 0.0, "Ge": 0.0, "Pr": 0.0}, "lowest_empty_state_shares": {"Si": 0.0, "O": 0.58, "Hf": 0.06, "Ge": 0.34, "Pr": 0.01}, "threshold_shift_V": 1.631, "largest_force_left_eV_per_angstrom": 0.175, "dopants": {"Ge": {"effective_coordination_number": 4.05, "oxygen_bond_angstrom": 1.771, "share_of_its_oxygens_on_Si": 0.11, "share_of_its_oxygens_on_Hf": 0.53}, "Pr": {"effective_coordination_number": 5.12, "oxygen_bond_angstrom": 2.385, "share_of_its_oxygens_on_Si": 0.23, "share_of_its_oxygens_on_Hf": 0.54}}, "Si_O_Si_bridges": 46, "oxygens_on_one_Si": 4, "O_O_bonds": 0}, "structure_from_the_learned_potentials": {"cell_angstrom": [10.5, 10.5, 30.0], "elements": "Si Si O O O Si O Si Si O O Si O O Si O O O O O O Si O O Si Si Si Si O O O Si O O O O Si O Si O O O O O Si O O O Si O O Si O Si O O Si O O O Si O Si O O O O O Si O Si O O O O Hf O Hf O Hf O O Hf O Hf Hf O O Hf O O O Hf O Hf O Hf O O O Hf O Hf O Hf Hf O Hf O O O O O O O O O O O O Hf O O O O Hf Hf O O Hf O O O Hf Hf Hf O Hf O O Hf O O O O O O O O Ge O O Pr O Ge Ge O O O O Ge Pr Ge Ge O O O", "tags": "01101100010001111011011010111101100111011111110010010011101000001100010021211111222212222112121221111122111221211121212122121212122221222111221111111111111111111111111", "positions_angstrom": [[5.265, 9.789, 6.547], [7.535, 5.751, 9.545], [0.87, 5.708, 13.456], [4.364, 3.748, 6.952], [8.646, 5.347, 10.698], [0.615, 4.111, 13.218], [2.082, 4.79, 7.602], [4.171, 7.804, 8.56], [0.012, 1.104, 7.274], [3.394, 9.573, 12.299], [4.382, 6.175, 8.28], [0.307, 8.926, 6.282], [2.952, 1.602, 7.757], [9.403, 1.726, 13.117], [9.269, 8.458, 11.654], [7.376, 3.393, 13.742], [6.555, 5.579, 12.713], [5.263, 8.869, 7.924], [0.014, 3.822, 11.758], [9.216, 10.04, 11.903], [6.665, 4.502, 9.073], [3.856, 8.147, 11.723], [1.76, 2.92, 9.486], [0.81, 10.486, 6.386], [10.092, 0.279, 13.034], [8.231, 9.89, 6.519], [1.175, 6.778, 12.251], [6.604, 6.982, 11.937], [2.013, 3.435, 13.575], [1.142, 0.455, 12.593], [0.596, 0.721, 8.772], [6.247, 3.986, 12.72], [8.454, 1.897, 15.568], [3.448, 6.298, 5.911], [4.139, 8.991, 5.621], [7.983, 7.752, 12.328], [2.648, 0.455, 11.978], [6.388, 3.213, 11.31], [2.056, 1.378, 9.09], [2.73, 7.125, 12.283], [9.362, 8.202, 10.087], [2.827, 8.404, 16.914], [6.575, 6.815, 10.329], [4.747, 3.84, 13.32], [10.193, 4.914, 10.588], [3.542, 1.577, 12.712], [1.498, 8.148, 5.491], [10.365, 4.466, 9.079], [8.739, 2.682, 14.223], [6.758, 9.815, 5.861], [2.825, 8.132, 7.702], [5.541, 3.631, 9.935], [8.307, 6.558, 8.372], [2.994, 7.885, 6.094], [3.934, 8.111, 10.117], [2.683, 0.617, 10.363], [3.533, 2.862, 13.679], [8.932, 0.849, 6.911], [0.147, 8.012, 12.415], [9.318, 9.075, 5.593], [3.603, 5.219, 7.172], [0.397, 2.699, 7.163], [4.455, 2.186, 7.558], [5.073, 0.924, 6.721], [4.236, 4.391, 10.367], [0.772, 6.094, 10.848], [5.297, 2.321, 8.957], [10.45, 8.149, 7.701], [1.056, 3.74, 8.272], [5.306, 7.843, 12.365], [9.045, 8.014, 8.53], [8.076, 9.159, 7.952], [2.099, 5.742, 24.449], [7.265, 10.028, 18.959], [9.095, 5.742, 24.446], [9.108, 8.726, 19.068], [2.222, 7.206, 20.289], [3.904, 5.92, 20.386], [0.291, 7.485, 18.664], [7.34, 0.867, 20.448], [9.088, 2.933, 24.505], [2.094, 0.492, 24.455], [0.346, 1.784, 24.083], [0.35, 0.53, 22.499], [9.113, 3.397, 19.182], [9.102, 9.621, 22.986], [9.1, 0.493, 24.457], [0.345, 3.256, 22.697], [3.847, 7.032, 24.081], [7.426, 7.491, 18.894], [3.919, 9.771, 18.77], [5.597, 8.182, 24.508], [7.407, 6.119, 20.454], [5.592, 0.492, 24.442], [1.907, 8.727, 18.993], [7.355, 0.525, 22.499], [2.098, 4.37, 22.978], [9.073, 4.679, 20.789], [2.056, 4.72, 20.846], [4.873, 6.848, 15.526], [5.539, 3.385, 19.054], [5.532, 9.883, 20.842], [9.092, 4.367, 22.979], [7.333, 5.778, 22.499], [0.388, 6.129, 20.365], [3.843, 0.709, 20.352], [2.202, 1.913, 20.449], [5.59, 4.372, 22.982], [2.099, 2.934, 24.506], [9.172, 7.219, 20.619], [2.097, 8.184, 24.507], [0.362, 9.985, 18.926], [2.152, 9.872, 20.755], [7.395, 2.204, 18.789], [7.352, 8.502, 22.696], [9.045, 1.954, 20.722], [5.592, 5.74, 24.46], [9.092, 9.926, 20.787], [3.835, 0.523, 22.494], [5.92, 3.679, 16.986], [5.598, 9.614, 22.978], [5.59, 2.932, 24.506], [5.598, 7.158, 20.704], [3.848, 8.499, 22.688], [0.36, 4.776, 18.864], [3.842, 1.783, 24.075], [1.965, 3.453, 19.107], [3.844, 3.246, 22.681], [5.618, 4.612, 20.811], [7.346, 7.032, 24.083], [0.35, 8.502, 22.686], [0.352, 5.78, 22.494], [7.34, 3.252, 22.687], [0.31, 0.842, 20.414], [0.35, 7.036, 24.077], [2.099, 9.62, 22.98], [3.851, 5.776, 22.497], [5.734, 8.553, 19.236], [4.962, 0.344, 16.003], [7.465, 6.251, 16.281], [7.343, 1.786, 24.077], [9.102, 8.182, 24.509], [4.003, 2.011, 18.332], [7.22, 4.819, 18.88], [7.448, 8.669, 14.989], [4.362, 6.975, 18.536], [3.794, 4.46, 18.999], [8.927, 4.075, 17.146], [9.933, 10.013, 14.467], [3.723, 6.81, 16.863], [2.425, 0.419, 16.773], [5.494, 1.902, 20.486], [7.139, 0.628, 16.735], [3.801, 2.553, 15.239], [7.305, 4.698, 17.043], [3.094, 2.046, 16.707], [0.223, 2.243, 18.94], [1.864, 3.195, 17.105], [9.984, 3.81, 14.388], [8.918, 9.377, 17.076], [6.412, 7.614, 15.921], [0.324, 5.372, 16.278], [9.233, 8.759, 15.453], [3.874, 9.874, 16.869], [5.72, 8.723, 17.137], [2.505, 5.692, 16.658], [10.108, 7.314, 15.523]]}, "structure_after_r2SCAN": {"cell_angstrom": [10.5, 10.5, 30.0], "elements": "Si Si O O O Si O Si Si O O Si O O Si O O O O O O Si O O Si Si Si Si O O O Si O O O O Si O Si O O O O O Si O O O Si O O Si O Si O O Si O O O Si O Si O O O O O Si O Si O O O O Hf O Hf O Hf O O Hf O Hf Hf O O Hf O O O Hf O Hf O Hf O O O Hf O Hf O Hf Hf O Hf O O O O O O O O O O O O Hf O O O O Hf Hf O O Hf O O O Hf Hf Hf O Hf O O Hf O O O O O O O O Ge O O Pr O Ge Ge O O O O Ge Pr Ge Ge O O O", "tags": "01101100010001111011011010111101100111011111110010010011101000001100010021211111222212222112121221111122111221211121212122121212122221222111221111111111111111111111111", "positions_angstrom": [[5.265, 9.789, 6.547], [7.505, 5.767, 9.527], [0.828, 5.8, 13.49], [4.364, 3.748, 6.952], [8.621, 5.401, 10.685], [0.702, 4.194, 13.124], [2.082, 4.79, 7.602], [4.171, 7.804, 8.56], [0.012, 1.104, 7.274], [3.451, 9.578, 12.289], [4.382, 6.175, 8.28], [0.307, 8.926, 6.282], [2.952, 1.602, 7.757], [9.502, 1.722, 13.212], [9.229, 8.497, 11.662], [7.595, 3.491, 13.71], [6.603, 5.56, 12.674], [5.263, 8.869, 7.924], [-0.103, 3.884, 11.781], [9.196, 10.071, 11.979], [6.665, 4.502, 9.073], [3.867, 8.137, 11.719], [1.755, 2.919, 9.489], [0.81, 10.486, 6.386], [10.143, 0.265, 13.078], [8.231, 9.89, 6.519], [1.149, 6.839, 12.237], [6.603, 6.973, 11.92], [2.191, 3.664, 13.088], [1.187, 0.408, 12.628], [0.596, 0.721, 8.772], [6.401, 3.951, 12.658], [8.623, 2.14, 15.695], [3.448, 6.298, 5.911], [4.139, 8.991, 5.621], [7.952, 7.786, 12.353], [2.685, 0.449, 11.984], [6.576, 3.139, 11.282], [2.056, 1.378, 9.09], [2.703, 7.162, 12.294], [9.335, 8.244, 10.097], [2.744, 8.915, 17.138], [6.566, 6.853, 10.312], [4.99, 3.682, 13.415], [10.15, 4.944, 10.567], [3.573, 1.536, 12.78], [1.498, 8.148, 5.491], [10.365, 4.466, 9.079], [8.908, 2.763, 14.261], [6.758, 9.815, 5.861], [2.825, 8.132, 7.702], [5.581, 3.6, 9.981], [8.307, 6.558, 8.372], [2.994, 7.885, 6.094], [3.936, 8.109, 10.12], [2.68, 0.638, 10.382], [3.578, 2.949, 13.54], [8.932, 0.849, 6.911], [0.118, 8.057, 12.418], [9.318, 9.075, 5.593], [3.603, 5.219, 7.172], [0.397, 2.699, 7.163], [4.455, 2.186, 7.558], [5.073, 0.924, 6.721], [4.36, 4.327, 10.6], [0.747, 6.104, 10.867], [5.297, 2.321, 8.957], [10.45, 8.149, 7.701], [1.056, 3.74, 8.272], [5.291, 7.794, 12.399], [9.045, 8.014, 8.53], [8.076, 9.159, 7.952], [2.014, 6.302, 24.574], [7.194, 10.529, 19.063], [9.01, 6.302, 24.57], [9.019, 9.21, 19.199], [2.174, 7.742, 20.368], [3.82, 6.477, 20.498], [0.207, 8.033, 18.86], [7.267, 1.384, 20.554], [9.003, 3.493, 24.63], [2.009, 1.052, 24.58], [0.261, 2.344, 24.208], [0.265, 1.09, 22.624], [9.047, 3.923, 19.272], [9.017, 10.181, 23.11], [9.015, 1.053, 24.581], [0.26, 3.816, 22.821], [3.762, 7.592, 24.206], [7.312, 8.003, 19.023], [3.855, 10.271, 18.987], [5.512, 8.742, 24.633], [7.312, 6.632, 20.561], [5.508, 1.052, 24.566], [1.779, 9.294, 19.106], [7.27, 1.085, 22.623], [2.013, 4.93, 23.102], [8.992, 5.197, 20.901], [1.969, 5.26, 20.964], [4.623, 7.413, 15.622], [5.436, 3.889, 19.208], [5.483, 10.422, 20.977], [9.008, 4.927, 23.104], [7.248, 6.338, 22.624], [0.319, 6.628, 20.44], [3.748, 1.283, 20.484], [2.077, 2.461, 20.65], [5.505, 4.932, 23.106], [2.014, 3.494, 24.63], [9.076, 7.719, 20.74], [2.012, 8.744, 24.632], [0.22, 10.539, 19.044], [2.034, 10.424, 20.88], [7.323, 2.683, 18.881], [7.267, 9.062, 22.821], [8.962, 2.497, 20.828], [5.507, 6.3, 24.584], [8.986, 10.453, 20.931], [3.75, 1.083, 22.618], [5.788, 4.147, 17.139], [5.513, 10.174, 23.103], [5.505, 3.492, 24.63], [5.508, 7.709, 20.849], [3.763, 9.059, 22.813], [0.273, 5.272, 18.941], [3.757, 2.343, 24.2], [1.929, 3.933, 19.199], [3.759, 3.806, 22.805], [5.555, 5.153, 20.938], [7.261, 7.592, 24.208], [0.265, 9.062, 22.811], [0.267, 6.34, 22.619], [7.255, 3.812, 22.811], [0.223, 1.384, 20.532], [0.265, 7.596, 24.202], [2.014, 10.18, 23.104], [3.766, 6.336, 22.622], [5.651, 9.08, 19.377], [4.807, 1.258, 16.636], [7.164, 6.764, 16.468], [7.258, 2.346, 24.202], [9.017, 8.742, 24.633], [3.792, 2.561, 18.673], [7.144, 5.312, 18.992], [7.333, 9.096, 15.09], [4.378, 7.468, 18.623], [3.73, 5.015, 19.139], [8.798, 4.565, 17.196], [10.012, 10.031, 14.542], [3.558, 7.3, 17.028], [2.346, 0.847, 17.008], [5.445, 2.436, 20.661], [7.169, 1.06, 16.871], [3.376, 2.841, 15.143], [7.171, 5.182, 17.15], [3.134, 2.429, 16.783], [0.154, 2.762, 19.04], [1.917, 3.631, 17.207], [10.24, 3.795, 14.424], [8.829, 9.709, 17.168], [6.19, 8.117, 15.963], [0.311, 5.491, 16.15], [9.13, 8.965, 15.58], [3.841, 10.378, 17.127], [5.548, 9.37, 17.153], [2.292, 6.233, 16.93], [9.847, 7.444, 15.737]]}, "notes_on_the_results": {"known_limit": "Where our DFT code holds a lanthanide's 4f shell in the core, it uses pslibrary's PAW files with an added f projector. That projector was set by agreement with VASP, so a repeat in VASP isn't wholly independent. "}, "run_times": ["melt and quench of 2 cells with the learned potential PET-MAD, 64 runs (167 atoms): 2,354 to 7,652 s each on 4 vCPUs (AMD EPYC, Intel Xeon).", "r²SCAN relaxation in our DFT code, 128 runs (167 atoms): 115 to 1,089 s each on 16 vCPUs (AMD EPYC, Intel Xeon).", "HSE06 single point in our DFT code, 4 runs (167 atoms): 449 to 905 s each on 16 vCPUs (AMD EPYC, Intel Xeon)."]}